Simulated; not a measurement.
{"formula": "La4YTe7", "space_group": "Cm", "property": "relaxed structure and formation energy", "method": {"name": "r²SCAN+rVV10", "program": "dft"}, "notes": ["A learned potential took the relaxation's first steps, and DFT finished it. No distortion of lower symmetry was looked for, except any that an order of spins or orbitals brings, so the crystal may be unstable against one.", "The values with spin–orbit coupling rest on a further run, with no atom moved. All the others leave it out.", "The hull is built from a list of measured and predicted phases of these elements, in the same method. Most of those were relaxed by a learned potential and then loosely by DFT, which in a few left the potential's cell as it was.", "In our tests the cohesive energies of 22 transition metals missed by 0.4 eV per atom on average, and a compound carries its elements' errors in proportion.", "The states at the Fermi level are averaged over about 0.1 eV.", "A label such as La1 counts that element's sites, in the structure's order.", "The formation energy is relative to double hcp La, hcp Y (ferromagnetic in r²SCAN+rVV10, unlike the real metal; the moments lower that metal by about 40 meV per Y atom) and trigonal Te.", "Our list of phases has no other structure of this formula, so none was compared."], "structure": {"cell": {"a": 14.824, "b": 4.414, "c": 13.435, "beta": 105.02}, "sites": [["La", "2a", 0, 0, 0], ["La", "2a", 0.111, 0, 0.4336], ["La", "2a", 0.3032, 0, 0.2003], ["La", "2a", 0.6992, 0, 0.8126], ["Y", "2a", 0.8816, 0, 0.5787], ["Te", "2a", 0.0342, 0, 0.7782], ["Te", "2a", 0.2668, 0, 0.6548], ["Te", "2a", 0.3379, 0, 0.9551], ["Te", "2a", 0.4854, 0, 0.4998], ["Te", "2a", 0.6618, 0, 0.0557], ["Te", "2a", 0.7396, 0, 0.36], ["Te", "2a", 0.9635, 0, 0.2197]], "relaxed_in": "r²SCAN+rVV10", "before_relaxation": {"source": "a calculated one from the Alexandria database", "space_group": "Cm", "cell": {"a": 14.919, "b": 4.429, "c": 13.458, "beta": 105.01}, "sites": [["La", "2a", 0, 0, 0], ["La", "2a", 0.107, 0, 0.4351], ["La", "2a", 0.3032, 0, 0.2048], ["La", "2a", 0.7002, 0, 0.8168], ["Y", "2a", 0.8782, 0, 0.5792], ["Te", "2a", 0.0346, 0, 0.7773], ["Te", "2a", 0.2641, 0, 0.6566], ["Te", "2a", 0.3382, 0, 0.9582], ["Te", "2a", 0.4759, 0, 0.4915], ["Te", "2a", 0.6618, 0, 0.0581], ["Te", "2a", 0.7346, 0, 0.361], ["Te", "2a", 0.9616, 0, 0.2195]]}}, "values": {"formation_energy_eV_per_atom": -1.81, "energy_above_hull_meV_per_atom": 31, "cohesive_energy_eV_per_atom": 5.04, "band_gap_eV": 0.0, "states_at_fermi_level_per_eV_per_atom": 0.17, "unenhanced_sommerfeld_coefficient_mJ_per_K2_per_mol_of_atoms": 0.39, "density_g_per_cm3": 6.01, "volume_Å3_per_atom": 35.38, "magnetic_order": "none", "formation_energy_with_spin_orbit_eV_per_atom": -1.803, "band_gap_with_spin_orbit_eV": 0.0, "states_at_fermi_level_with_spin_orbit_per_eV_per_atom": 0.17, "dimensions_of_bonding": 3, "is_polar": true, "nearest_neighbours_Å": {"Y–Te": 3.03, "La–Te": 3.13}, "neighbours": {"La1 and La2": "6 Te at 3.13 to 3.26 Å [LaTe₆ octahedron, angles 83 to 97°]", "La3": "8 Te (7 at 3.20 to 3.46 and 1 at 4.23 Å)", "La4": "7 Te at 3.24 to 3.45 Å", "Y": "6 Te (3 at 3.03, 2 at 3.12 and 1 at 3.14 Å) [YTe₆ octahedron, angles 87 to 93°]", "Te1": "1 Y at 3.03 Å and 3 La (1 at 3.15 and 2 at 3.24 Å)", "Te2": "2 Y at 3.12 Å and 3 La (1 at 3.26 and 2 at 3.39 Å)", "Te3 and Te5": "5 La at 3.20 to 3.46 Å", "Te4": "2 Y at 3.03 Å and 3 La (2 at 3.16 and 1 at 4.23 Å)", "Te6": "1 Y at 3.14 Å and 4 La (2 at 3.23 and 2 at 3.38 Å)", "Te7": "4 La (1 at 3.13, 1 at 3.14 and 2 at 3.20 Å)"}, "lowest_mixture_of_other_formulas": [{"formula": "La2Te3", "space_group": "Pnma", "share_of_atoms": 0.75, "formation_energy_eV_per_atom": -1.885, "structure_is_by_analogy": true}, {"formula": "Y5Te6", "space_group": "C2/m", "share_of_atoms": 0.183, "formation_energy_eV_per_atom": -1.663, "structure_is_from": "Alexandria"}, {"formula": "LaTe", "space_group": "Fm-3m", "share_of_atoms": 0.067, "formation_energy_eV_per_atom": -1.842, "structure_is_from": "the Materials Project"}], "energy_above_that_mixture_meV_per_atom": 31}, "notes_on_the_results": {"notes": ["Through its 6 to 8 Te, each La shares faces with 0 to 2 La, edges with 5 to 8 La and 0 to 3 Y, and corners with 4 to 5 La and 0 to 4 Y. Through its 6 Te, Y shares edges with 6 La and 2 Y, and corners with 7 La.", "No lower state came from starting with parallel spins.", "Its Fermi level lies about 0.8 eV above a gap of about 0.5 eV, with 1 electron between them for every 12 atoms."], "on_the_method": {"known_error": "On compounds with a large volume per atom in our tests, it missed measured formation enthalpies by 0.06 eV per atom and volumes by 1.7% on average. Its competing phases and elements may have used any of our builds. Put on one zero, their energies agreed within 0.13 meV per atom in nine of ten, but about one magnetic run in fifty ended in another state."}}, "run_times": {"relaxation_and_ground_state": ["The learned potential PET-MAD, first guess at the structure, which DFT may not use (12 atoms): 20 s on 4 vCPUs (AMD EPYC).", "r²SCAN+rVV10 single point (12 atoms, 25 k-points, spin-polarised): 32 s on 4 vCPUs (AMD EPYC).", "r²SCAN+rVV10 single point, 3 runs (12 atoms, 80 k-points, light settings): from 9 s to 19 s (spin-polarised) on 16 vCPUs (AMD EPYC), summing to 44 s.", "r²SCAN+rVV10 relaxation, 2 runs (12 atoms): 29 s (225 k-points, 4 steps) and 69 s (108 k-points, 9 steps) on 16 vCPUs (AMD EPYC).", "r²SCAN+rVV10 single point with band energies (12 atoms, 120 k-points, bands at 168 k-points): 29 s on 16 vCPUs (AMD EPYC).", "r²SCAN+rVV10 single point with density of states (12 atoms, 60 k-points, 480-point k-mesh for the density of states): 24 s on 16 vCPUs (AMD EPYC).", "r²SCAN+rVV10+SOC single point with density of states (12 atoms, 60 k-points, 480-point k-mesh for the density of states): 1.9 min on 16 vCPUs (AMD EPYC).", "Together these used 87 vCPU-minutes."]}}